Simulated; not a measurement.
{"series": "Core levels after adsorption of O on bare Cu", "what_changes": "the face", "about": "These values are gathered from the members' own records, and the series may have further members that aren't given here. A pair of members is compared in the methods that have both. The methods disagree on it if two put it in opposite orders, each by more than any stated margin, and it's otherwise too close to tell if one is within that margin. Signs are counted likewise. A percentage is null where the mean size is within the margin. Agreement between methods doesn't show that they're right.", "quantities": [{"quantity": "O 1s binding energy from the Fermi level, in eV", "methods_and_checks": ["Plane-wave PAW DFT in VASP 6.6.1, as the difference of total energies with and without a core hole, corrected on a surface for the hole's periodic images. Each functional takes the same structure, which r²SCAN+rVV10 in our DFT code relaxed, mostly from a learned potential's proposal. Each element's binding energies are tied to one measured line, so the functionals' agreement on their size shows little, and it's their changes between members that test them. The runs have a frozen core, and on our test molecules r²SCAN's 2p shifts of Al, Si, P and S were on average 6 to 7% larger than all-electron PySCF's, by up to 0.6 eV, and some metals' were off by as large a share or more. A small shift whose initial- and final-state parts nearly cancel can be off by a larger one. A member with unlike atoms of an element gives the sort that its note names. Unless the quantity names an element, that atom can be of another element from one member to the next, as the one that binds comes first. Outside metals each face has its own zero, its vacuum level, so a change of binding energy between faces includes that of their potentials, and spectra wouldn't show it as it stands. Members can differ in their site and coverage, and their own records have the known errors."], "members": [{"member": "bare Cu(111)", "note": "1s of O, bonded to 3 Cu of the surface", "r²SCAN": 528.68, "RPBE": 528.82, "PBEsol": 529.04}, {"member": "bare Cu(100)", "note": "1s of O, bonded to 4 Cu of the surface", "r²SCAN": 529.26, "RPBE": 529.37, "PBEsol": 529.59}], "agreement": {"margin": 0.1, "all methods": {"on_each_member's_sign": {"agree": 2, "disagree": 0}, "on_each_pair's_order": {"agree": 1, "disagree": 0}}, "RPBE against r²SCAN": {"on_each_member's_sign": {"agree": 2, "disagree": 0}, "on_each_pair's_order": {"agree": 1, "disagree": 0}, "mean_difference": 0.125, "mean_absolute_difference_as_percent_of_the_mean_size": 0.0, "mean_absolute_difference_in_changes_between_members_as_percent_of_their_mean_size": 5.2}, "PBEsol against r²SCAN": {"on_each_member's_sign": {"agree": 2, "disagree": 0}, "on_each_pair's_order": {"agree": 1, "disagree": 0}, "mean_difference": 0.345, "mean_absolute_difference_as_percent_of_the_mean_size": 0.1, "mean_absolute_difference_in_changes_between_members_as_percent_of_their_mean_size": 5.2}}}, {"quantity": "shift from the substrate's own line, of a surface atom that the species has changed, in eV", "methods_and_checks": ["Plane-wave PAW DFT in VASP 6.6.1, as the difference of total energies with and without a core hole, corrected on a surface for the hole's periodic images. Each functional takes the same structure, which r²SCAN+rVV10 in our DFT code relaxed, mostly from a learned potential's proposal. Each element's binding energies are tied to one measured line, so the functionals' agreement on their size shows little, and it's their changes between members that test them. The runs have a frozen core, and on our test molecules r²SCAN's 2p shifts of Al, Si, P and S were on average 6 to 7% larger than all-electron PySCF's, by up to 0.6 eV, and some metals' were off by as large a share or more. A small shift whose initial- and final-state parts nearly cancel can be off by a larger one. A member with unlike atoms of an element gives the sort that its note names. Unless the quantity names an element, that atom can be of another element from one member to the next, as the one that binds comes first. Outside metals each face has its own zero, its vacuum level, so a change of binding energy between faces includes that of their potentials, and spectra wouldn't show it as it stands. Members can differ in their site and coverage, and their own records have the known errors."], "members": [{"member": "bare Cu(111)", "note": "2p3/2 of surface Cu bonded to 9 Cu, and to O of the species", "r²SCAN": -0.41, "RPBE": -0.39, "PBEsol": -0.38}, {"member": "bare Cu(100)", "note": "2p3/2 of surface Cu bonded to 8 Cu, and to O of the species", "r²SCAN": -0.48, "RPBE": -0.47, "PBEsol": -0.47}], "agreement": {"margin": 0.1, "all methods": {"on_each_member's_sign": {"agree": 2, "disagree": 0}, "on_each_pair's_order": {"agree": 0, "disagree": 0, "too_close_to_tell": 1}}, "RPBE against r²SCAN": {"on_each_member's_sign": {"agree": 2, "disagree": 0}, "on_each_pair's_order": {"agree": 0, "disagree": 0, "too_close_to_tell": 1}, "mean_difference": 0.015, "mean_absolute_difference_as_percent_of_the_mean_size": 3.4, "mean_absolute_difference_in_changes_between_members_as_percent_of_their_mean_size": null}, "PBEsol against r²SCAN": {"on_each_member's_sign": {"agree": 2, "disagree": 0}, "on_each_pair's_order": {"agree": 0, "disagree": 0, "too_close_to_tell": 1}, "mean_difference": 0.02, "mean_absolute_difference_as_percent_of_the_mean_size": 4.5, "mean_absolute_difference_in_changes_between_members_as_percent_of_their_mean_size": null}}}]}